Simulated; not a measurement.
{"formula": "VFeCoNi", "space_group": "Pmmm", "property": "Bader charges", "method": {"name": "r²SCAN, with Bader's analysis of the density", "program": "our DFT code", "known_error": "In our tests on over 100 crystals, our DFT code's and VASP's mean charges of an element differed by 0.01 e in the median, and by about 0.3 e at most, in perchlorates, where our DFT code's match a calculation with all the electrons."}, "notes": ["A Bader charge is not an oxidation state: in a salt it's usually smaller, and in an alloy it also counts how the atoms share the space.", "Our own script averages the atoms' charges, and gives any maximum of the density on a bond between two like atoms of a non-metal or metalloid to those atoms.", "Electrons between the atoms, as in an electride, count as an atom's unless the density has a maximum there.", "The remaining notes are on the crystal's structure and ground state.", "r²SCAN puts the magnetic metals Cr, Fe and Co too low in energy beside many of their compounds, so one that has been made can seem unstable, most of all where that element is among its competing phases.", "r²SCAN can give a metal moments that are too large, or that the real one lacks, and can choose the wrong order."], "values": {"mean_charges_e": {"V": 1.04, "Fe": -0.02, "Co": -0.41, "Ni": -0.61}, "mean_basin_volumes_Å3": {"V": 9.4, "Fe": 11.4, "Co": 12.1, "Ni": 12.3}}, "structure": {"cell": {"a": 3.584, "b": 3.532, "c": 3.57}, "sites": [["V", "1a", 0, 0, 0], ["Fe", "1d", 0.5, 0, 0.5], ["Co", "1f", 0.5, 0.5, 0], ["Ni", "1g", 0, 0.5, 0.5]], "relaxed_in": "r²SCAN", "starting_structure": "a calculated one from the Alexandria database"}, "ground_state": {"method": "r²SCAN", "program": "our DFT code", "energy_above_hull_meV_per_atom": 83, "magnetic_order": "ferrimagnetic"}, "run_times": {"this_property": ["Our DFT code, r²SCAN single point with Bader charges (4 atoms, 4,394 k-points, spin-polarised): 58 s on 16 vCPUs (AMD EPYC)."]}}